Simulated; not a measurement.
{"property": "capture of carriers at a defect's level", "host": "monoclinic ZrO₂", "formula": "ZrO2", "space_group": "P2_1/c", "defect": "Ge on a site of Zr", "symbol": "Ge_Zr", "level": "(+1/0)", "series": ["Capture at the levels of Ge_Zr in monoclinic ZrO₂", "Capture at the (+1/0) level of Ge_Zr in monoclinic ZrO₂, alone and with a neighbouring defect", "Capture at the (+1/0) level of defects on a site of Zr in monoclinic ZrO₂", "Capture at the (+1/0) level of Ge on a cation's site, in several hosts"], "method": "Every value is calculated by DFT, and not measured, in our plane-wave PAW DFT code. Each is under its method's name: the screened hybrid HSE06; DD-r²SCAN, which is r²SCAN with a share of 1/ε∞ = 0.206 of unscreened exact exchange; the middle-range hybrid HISS; or plain r²SCAN, whose gap is too narrow. The cell has 144 sites, on r²SCAN's lattice, with one mean-value k-point and smooth cutoffs centred on 510 eV (HSE06 and HISS) and 540 eV (DD-r²SCAN and r²SCAN). Each charge's start came from a search of many sites, shapes and spins in r²SCAN and HSE06, on an earlier build. HSE06 relaxed those starts. To find two states that a downhill path joins, one charge's structure is then given the other charge and relaxed. Each method relaxed both states at those spins, and followed each along the line through the minima, with closed shells kept unpolarised. Lower electronic states were searched for at both minima's structures, and not at the other points. The points take a looser SCF tolerance than the default, which moved a test's energy by under 0.2 meV. Where the carrier leaves its orbital on the defect, the difference of the two curves is extended as a straight line. Levels have Kumagai and Oba's correction (Phys. Rev. B 89, 195205), and count from that method's own band edges. The ions beyond the cell are added, as a second vibration that a point charge displaces, to the relaxation energies, Huang–Rhys factors, light, barriers and cross-sections. Cross-sections follow Alkauskas, Yan and Van de Walle (Phys. Rev. B 90, 075202), on each method's anharmonic curves. All take HSE06's electron–phonon coupling with the bands within 26 meV of the edge, uncorrected for the cell's charge, and a point charge's Sommerfeld factor at HSE06's harmonic mean mass. That analysis is by our own code. There is no spin–orbit coupling, dispersion term, vibrational entropy or narrowing of the gap by vibrations.", "lab_check": {"result": "This kind missed most of the marks that were set before it was compared with measurements. Only its levels passed. The figures are HSE06's, mostly for Si, Ge and GaN, and no gate oxide or silicon nitride was checked.", "levels": "Passed in HSE06 and DD-r²SCAN, and missed in the other two. 55 of 57 were found, and missed by 0.13 eV on average (10% of the gap), and by up to 0.67. DD-r²SCAN's missed by 0.13, HISS's by 0.18 and r²SCAN's by 0.28. Differences within a host missed by 0.14 eV, which is 90% of their mean size, though those over 0.2 eV had the right sign in 93% of pairs. The only three in oxides (Ga₂O₃ and ZnO) were all about 0.4 eV too shallow (34 to 71% of their depth). HSE06's gaps of GaN and AlN are 8% too narrow, and the other hybrids' 5 to 16% too wide. Oxides' gaps may be further off.", "relaxation_energies": "Missed. 20 were too large by 0.17 eV on average (53% of the measured mean), as an offset and not a factor, and the other hybrids' were larger still. In GaN about 0.07 eV of that comes from how the measured ones are defined. Changes within a host were good to 28%, and those over 0.1 eV had the right sign in 96% of pairs. Ten phonon energies were 37% too low, largely as they leave out the ions beyond the cell.", "light": "Missed. All 16 energies were too low, by 0.45 eV on average (17%; DD-r²SCAN's missed by 12% and HISS's by 11%) and by up to 1.3 in ZnO, though changes over 0.2 eV within a host all had the right sign. Ten widths in GaN were within 11% on average, but their order was unreliable.", "cross_sections": "Missed badly. 30 of 44 got a value. The 16 that release under three times their relaxation energy were off by a median factor of 10, and by up to 10⁵. The other 14 were off by a median factor of about 6,000, and by up to 10¹⁰ or more, nearly all too low, as were all 7 at attractive centres.", "barriers": "Missed. The cross-sections' own had a value for only 11, which missed by 0.02 eV on average, or as much as their size. Of the 16 classical barriers on the curves, 8 were under 0.1 eV, and the rest were 0.12 to 2.3 eV. So a high barrier or a small cross-section here doesn't show that the real capture is slow."}, "known_error": "A random sample, of 69 levels of 25 defects, was repeated in HSE06 in a cell about twice as large, at one k-point. In gaps over 2 eV the levels moved by 0.3% of the gap on average, the relaxation energies by 1.5% of their mean and the barriers by 5% of theirs. In narrower gaps those were 1.3%, 7% and 27%, the last mostly in a few cases. Cross-sections typically moved under twofold, but at worst by over 10⁵ (in Ge). By the later, fuller set of those repeats, about one in nine distances between the minima, and one in seven Huang–Rhys factors, moved by 10% or more. Searching 26 crossings in all coordinates changed their barriers by about 20% of their mean, and lowered 5 by over 0.1 eV. In a small cell, VASP's HSE06 repeated 172 sums of the two relaxation energies to 0.3% of their mean in the wider gaps, and to 0.5% in the narrower. In one more it ended in another electronic state, and was 55% higher. A barrier that rests on an extended curve is rough. Searching 61 defects again, with three times the random moves, found a lower state at 7 of their 183 stable charges (4%).", "definitions": "Q is the mass-weighted distance along the straight line from the higher charge's minimum (x = 0) to the lower's (x = 1). A charge's relaxation energy is its energy at the other's structure above its own minimum. Its phonon energy is from the cell's curvature along Q about that minimum, and its Huang–Rhys factor counts the phonons in its relaxation. A barrier on the curves is the least classical energy at which the two states meet, with the carrier at its band's edge. Tunnelling or a crossing off the line can make a real activation energy far lower, and a repulsive centre's field adds to it. Marcus's is (released − λ)²/4λ, for the mean relaxation energy λ, where the two are within twofold. A capture is inverted if it releases more than the final charge's relaxation energy. Light's energies are vertical ones, between the level and that band's edge. They're given where they lie in the gap and both charges keep the carrier on the defect, and don't show that it glows. A width is at half height, for a Gaussian. It takes one vibration along the line for all those in the cell, and so is narrower than they would give wherever soft and stiff ones both take part. A cross-section is for direct capture by many phonons alone, into one final structure, and is the coefficient over √(3kT/m), with the density-of-states mass. It leaves out capture through excited or hydrogen-like states, other vibrations, Auger capture and light, so a real one can be far larger. The carrier is taken to be in its band, though many oxides trap holes by themselves. A host's atom between the sites, with an empty site beside it, has sometimes just swung aside by about 1 Å, with its bonds whole. A small v is a vacancy.", "notes_with_values_in_HSE06_unless_they_name_another_method": ["In this host HSE06 traps a hole with no defect, about 0.18 eV from its band's edge. So a defect binds one only by as much as its level is deeper than that.", "Some of these results are doubtful; see the notes after them."], "band_gap_eV": {"HSE06": 5.29, "DD-r²SCAN": 6.01, "HISS": 6.14, "r²SCAN": 4.15}, "level_above_valence_band_eV": {"HSE06": 0.62, "DD-r²SCAN": 1.03, "HISS": 1.09, "r²SCAN": 0.05}, "distance_between_the_minima_u½Å": {"HSE06": 2.39, "DD-r²SCAN": 2.48, "HISS": 2.58, "r²SCAN": 1.94}, "longest_move_of_an_atom_Å": {"HSE06": 0.12, "DD-r²SCAN": 0.13, "HISS": 0.14, "r²SCAN": 0.15}, "part_of_each_relaxation_energy_from_ions_beyond_the_cell_eV": 0.27, "states": [{"charge": 1, "net_spin_μB": 1, "structure_in_HSE06": "One Ge lies on a 7-fold site of Zr, with 6 O at 1.85 to 2.18 Å.", "relaxation_is_a_rough_one_from_an_extended_curve_in": "HSE06, DD-r²SCAN and r²SCAN", "relaxation_energy_eV": {"HSE06": 1.02, "DD-r²SCAN": 1.14, "HISS": 1.28, "r²SCAN": 0.61}, "phonon_energy_meV": {"HSE06": 34, "DD-r²SCAN": 35, "HISS": 36, "r²SCAN": 31}, "Huang_Rhys_factor": {"HSE06": 25.0, "DD-r²SCAN": 28.0, "HISS": 31.0, "r²SCAN": 14.0}}, {"charge": 0, "net_spin_μB": 0, "structure_in_HSE06": "One Ge lies on a 7-fold site of Zr, with 6 O at 1.86 to 2.32 Å.", "relaxation_energy_eV": {"HSE06": 1.23, "DD-r²SCAN": 1.3, "HISS": 1.41, "r²SCAN": 0.95}, "phonon_energy_meV": {"HSE06": 39, "DD-r²SCAN": 39, "HISS": 39, "r²SCAN": 40}, "Huang_Rhys_factor": {"HSE06": 28.0, "DD-r²SCAN": 30.0, "HISS": 32.0, "r²SCAN": 20.0}}], "electron_capture": {"reaction": "Ge_Zr(+1) + e⁻ → Ge_Zr(0)", "centre": "attractive", "energy_released_eV": {"HSE06": 4.67, "DD-r²SCAN": 4.98, "HISS": 5.05, "r²SCAN": 4.11}, "barrier_on_the_curves_eV": {"DD-r²SCAN": "over 2.5"}, "Marcus's_barrier_eV": {"HSE06": "over 2.5", "DD-r²SCAN": "over 2.5", "HISS": "over 2.5", "r²SCAN": "over 2.5"}, "emitted_light_eV": {"HSE06": 3.44, "DD-r²SCAN": 3.68, "HISS": 3.64, "r²SCAN": 3.16}, "its_width_at_0_K_eV": {"HSE06": 0.58, "DD-r²SCAN": 0.59, "HISS": 0.6, "r²SCAN": 0.55}, "doubts_on_the_cross_section": "In HSE06 the capture releases over three times its relaxation energy, where one vibration gives far too little, and other routes usually take over. The coupling along the line is very weak, as it is where symmetry forbids it, so other vibrations, or a band just past the edge, may carry the capture. An attractive centre often captures much faster through its hydrogen-like states.", "direct_multiphonon_cross_section_at_300_K_cm²": {"HSE06": "under 1e-24", "DD-r²SCAN": "under 1e-24", "HISS": "under 1e-24", "r²SCAN": "under 1e-24"}, "in_HSE06": {"coupling_eV_per_u½Å": 0.0017, "coupling_taken_at": "Ge_Zr(+1)", "Sommerfeld_factor_at_300_K": 9.7}}, "hole_capture": {"reaction": "Ge_Zr(0) + h⁺ → Ge_Zr(+1)", "centre": "neutral", "energy_released_eV": {"HSE06": 0.62, "DD-r²SCAN": 1.03, "HISS": 1.09, "r²SCAN": 0.05}, "barrier_rests_on_an_extended_curve_in": "HSE06, DD-r²SCAN and r²SCAN", "barrier_on_the_curves_eV": {"HSE06": 0.05, "DD-r²SCAN": 0.0, "HISS": 0.01}, "Marcus's_barrier_eV": {"HSE06": 0.06, "DD-r²SCAN": 0.01, "HISS": 0.01, "r²SCAN": 0.17}, "absorbed_light_that_frees_the_carrier_eV": {"HSE06": 1.85, "DD-r²SCAN": 2.33, "HISS": 2.5, "r²SCAN": 1.0}, "direct_multiphonon_cross_section_at_300_K_cm²": {"HSE06": 1.4e-16, "DD-r²SCAN": 6.5e-16, "HISS": 5.6e-16, "r²SCAN": 2.3e-18}, "its_range_among_the_hybrids_in_decades": 0.7, "in_HSE06": {"coupling_eV_per_u½Å": 0.0056, "coupling_taken_at": "Ge_Zr(+1)", "Sommerfeld_factor_at_300_K": 1.0, "coefficient_at_300_K_cm³_per_s": 8.9e-10, "cross_section_cm²": {"150 K": 1.5e-16, "450 K": 1.3e-16}, "its_activation_energy_near_300_K_eV": 0.0}}, "agreement_between_methods": {"the_level_lies": {"in the gap's lower half": "HSE06, DD-r²SCAN, HISS and r²SCAN"}, "the_lower_barrier_on_the_curves_is": {"the hole's": "HSE06, DD-r²SCAN, HISS and r²SCAN"}, "the_electron's_capture_is": {"inverted": "HSE06, DD-r²SCAN, HISS and r²SCAN"}, "the_hole's_capture_is": {"not inverted": "HSE06, DD-r²SCAN, HISS and r²SCAN"}, "range_of_λ_among_the_hybrids_as_percent_of_its_mean": 18}, "atoms_in_HSE06": {"orbital_that_takes_the_carrier": "By Löwdin's projections at x = 0.5 and one k-point, which can make like atoms differ, it has 60% on O7 (mostly p), 9% on O4 (mostly p) and 8% on O8 (mostly p), and 3% on the half of the atoms that is furthest from the defect.", "bonds_and_near_distances_that_change_most_Å_from_+1_to_0": ["Zr1–O7 2.202 → 2.047", "O6–Ge1 2.177 → 2.315", "O4–Zr5 2.792 → 2.670", "Zr2–O7 2.212 → 2.121", "Zr4–O7 2.144 → 2.059", "O2–Zr3 2.277 → 2.193"], "columns": "atom | place at x = 0, in Å from the defect's middle | move to x = 1, in Å | moments at x = 0 and 1, in μB | Bader charges likewise", "nearest_atoms": ["Ge1 | 0.00 0.00 0.00 | 0.03 -0.02 -0.05 | 0.00 0.00 | 2.55 2.54", "O1 | 1.52 1.05 0.13 | 0.00 0.01 0.01 | 0.00 0.00 | -1.33 -1.33", "O2 | 0.85 -1.40 -0.93 | 0.08 0.00 0.02 | 0.04 0.00 | -1.33 -1.35", "O3 | 0.64 -0.68 1.66 | 0.01 0.00 -0.01 | 0.00 0.00 | -1.33 -1.33", "O4 | -0.83 0.98 -1.42 | 0.05 0.11 0.03 | 0.09 0.00 | -1.31 -1.35", "O5 | -1.53 -1.07 0.60 | 0.03 0.04 0.01 | 0.02 0.00 | -1.36 -1.36", "O6 | -1.17 1.50 1.06 | -0.05 0.05 0.04 | 0.00 0.00 | -1.36 -1.36", "O7 | -1.51 -1.30 -2.07 | 0.08 -0.04 -0.02 | 0.71 0.00 | -0.87 -1.33", "Zr1 | 0.34 -2.20 -2.85 | -0.07 0.02 0.01 | 0.00 0.00 | 2.73 2.73", "Zr2 | -2.38 -2.69 -0.58 | 0.05 0.06 -0.08 | 0.00 0.00 | 2.73 2.74", "Zr3 | 2.74 -2.62 -0.59 | -0.01 0.00 -0.01 | 0.00 0.00 | 2.74 2.74", "Zr4 | -1.97 0.40 -3.29 | 0.04 -0.09 0.08 | 0.00 0.00 | 2.73 2.73", "Zr5 | 0.38 3.04 -2.86 | -0.02 -0.03 0.02 | 0.00 0.00 | 2.71 2.71", "O8 | -3.12 -3.33 -2.50 | -0.08 -0.10 0.02 | 0.07 0.00 | -1.30 -1.33"]}, "curves_in_HSE06": {"columns": "x | Q in u½Å | the cell's energy in eV above its own minimum, of Ge_Zr(+1) | of Ge_Zr(0). Brackets mark a point that the curve leaves out, as one charge's electrons are changing their state there or before it, and a dash one that wasn't obtained.", "points": ["-1.77 | -4.23 | 2.601 | 6.752", "-1.30 | -3.11 | 1.400 | 4.764", "-0.85 | -2.04 | 0.602 | 3.161", "-0.42 | -1.00 | 0.144 | 1.892", "0.00 | 0.00 | 0.000 | 0.962", "0.25 | 0.60 | 0.050 | 0.548", "0.50 | 1.19 | 0.196 | 0.247", "0.75 | 1.79 | 0.427 | 0.063", "1.00 | 2.39 | (0.632) | 0.000", "1.37 | 3.28 | (0.778) | 0.147", "1.75 | 4.19 | (1.221) | 0.610", "2.13 | 5.09 | (1.996) | 1.412", "2.52 | 6.01 | – | 2.615"]}, "host_crystal": {"primitive_cell_Å": ["5.1534 0.0000 -0.0098", "0.0000 5.2249 0.0000", "-0.8617 0.0000 5.2606"], "supercell_matrix": [[-1, -2, -1], [1, -2, 1], [-2, 1, 1]], "nearest_image_Å": 12.5, "means_over_directions_in_r²SCAN": {"optical_permittivity": 4.86, "static_permittivity": 20.1, "mean_longitudinal_optical_phonon_meV": 87}, "masses_of_one_band_and_valley_in_HSE06": {"electron": {"density_of_states": 3.1, "harmonic_mean": 1.4}, "hole": {"density_of_states": 3.3, "harmonic_mean": 2.6}}}, "notes_on_the_results": {"notes_with_values_in_HSE06_unless_they_name_another_method": ["With no defect, this host traps two holes in HSE06 as an O–O bond, and this level is little deeper than that, if at all. "]}, "run_times": ["HSE06 relaxation and search for lower electronic states in our DFT code, 3 runs (144 atoms): 21 to 24 s each on one H200.", "HSE06 in our DFT code: both charges' relaxations, the points of both curves, and the searches for lower electronic states (144 atoms): 170 s on one H200.", "HSE06 relaxation of the perfect supercell, and band edges in the primitive cell, in our DFT code (144 atoms): 16 s on one H200.", "HSE06 electron–phonon couplings with the band edges in our DFT code (144 atoms): 80 s on one H200.", "DD-r²SCAN in our DFT code: both charges' relaxations, the points of both curves, and the searches for lower electronic states (144 atoms): 207 s on one H200.", "DD-r²SCAN relaxation of the perfect supercell, and band edges in the primitive cell, in our DFT code (144 atoms): 24 s on one H200.", "HISS in our DFT code: both charges' relaxations, the points of both curves, and the searches for lower electronic states (144 atoms): 207 s on one H200.", "HISS relaxation of the perfect supercell, and band edges in the primitive cell, in our DFT code (144 atoms): 33 s on one H200.", "r²SCAN in our DFT code: both charges' relaxations, the points of both curves, and the searches for lower electronic states (144 atoms): 622 s on 32 vCPUs (Intel Xeon).", "r²SCAN relaxation of the perfect supercell, and band edges in the primitive cell, in our DFT code (144 atoms): 12 s on 32 vCPUs (AMD EPYC)."]}